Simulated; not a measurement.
{"formula": "MgMoN2", "space_group": "P6_3/mmc", "property": "a calculation that gave no result", "of": {"calculation": "a search for hops in a learned potential", "settings": {"ion": "Mg", "by": "interstitial"}}, "method": {"name": "a search for hops in a learned potential, for the crystal as relaxed in r²SCAN", "program": "UPET 0.3.1, and the DFT code"}, "structure": {"cell": {"a": 2.909, "c": 10.527}, "sites": [["Mg", "2a", 0, 0, 0], ["Mo", "2c", "1/3", "2/3", 0.25], ["N", "4f", "1/3", "2/3", 0.6275]], "relaxed_in": "r²SCAN", "starting_structure": "a measured one from the Crystallography Open Database"}, "ground_state": {"method": "r²SCAN", "program": "dft", "energy_above_hull_meV_per_atom": 0, "magnetic_order": "none"}, "notes_on_the_results": {"notes": ["No barrier is given for interstitial Mg, since the search in the learned potential failed to reach the saddle of a hop that may decide the barrier, and a second search, in PET-OMat, gave no sound path either. So DFT had no sound path to calculate. The search ran in the learned potential PET-MAD, in a supercell of 72 atoms that repeats every 8.7 Å, with the crystal's lattice held. The interstitial and its saddles were then relaxed again in a cell of 216 atoms (13.7 Å), whose energies are given. The potential has no notion of charge. The interstitial is at (0.33, 0.67, 0.04), with 4 N at 1.86 to 1.91 Å and 1 Mo at 2.34 Å. Energies are counted from the interstitial's lowest form. The lowest hops are one in which 2 atoms move together, by 1.74 and 1.74 Å, with its saddle at 0.47 eV; one in which 2 atoms move together, by 3.40 and 1.74 Å, at 0.75 eV (1.01 in the smaller cell); one in which 2 atoms move together, by 3.40 and 3.39 Å, at 0.75 eV (1.01 in the smaller cell); one of 1.92 Å, at 0.75 eV (1.01 in the smaller cell); one in which 2 atoms move together, by 4.46 and 1.75 Å, at 0.75 eV (1.01 in the smaller cell). Of 24 candidate hops, 16 were followed to a saddle. As the potential relaxes them, without DFT, the hops that it followed to a saddle cross the crystal in the ab plane at 0.47 eV, which is at best an upper limit. That figure doesn't count as a value. Halfway along, and roughly relaxed by the potential in the smaller cell, one hop whose saddle wasn't reached lies at 0.25 eV. The search broke down there, so that is no result. Its band had its highest image at 25.54 eV when given up, which is no result either. The search was then repeated with PET-OMat as the potential. As the potential relaxes them, without DFT, the hops that it followed to a saddle cross the crystal in the ab plane at 0.42 eV, which is at best an upper limit. That figure doesn't count as a value. Halfway along, and roughly relaxed by the potential in the smaller cell, one hop whose saddle wasn't reached lies at 0.21 eV. The search broke down there, so that is no result. Its band had its highest image at 18.65 eV when given up, which is no result either. Every barrier, place, length and energy here, but the perfect crystal's, comes from structures that the learned potential relaxed and DFT didn't. Fixed settings of the search for hops, unless a run says otherwise: BFGS relaxes the defect's forms to 0.015 eV/Å or for 150 steps, whichever comes first. A band starts with 5 to 9 images between its ends, and has springs of 1 eV/Å² and the improved tangent. FIRE moves it to 0.3 eV/Å or for 25 steps, and then, with its top image climbing and looser limits for the others, to 0.04 eV/Å or for 80 steps. A band that passes a resting place is split there. A top image that hasn't settled is then moved on its own, by BFGS. A hop is given up if its ends relax to other places, if over 0.12 eV/Å is left on its top image, or if an atom jumps over 2.2 Å between images. In a larger cell BFGS relaxes each form and saddle to 0.01 eV/Å or for 110 steps, with a saddle kept from moving along its band. Any band still running 120 minutes into the search is stopped, and so is any relaxation at 180 minutes. Within one search, any second potential only recalculates the energies, with no atom moved, and its figures aren't given here.", "In hindsight, the atoms don't move in step in the hops whose moves are 3.40 and 3.39 Å; and 4.46 and 1.75 Å, though they're said to move together. At the top of each path, at least one of them has under a third of the fastest one's pace, for the length of its move.", "The remaining notes are on the crystal's structure and ground state.", "At its size, the gap in r²SCAN is typically 20 to 40% too narrow, by our tests, and can be under half the real one."]}, "run_times": {"this_calculation": ["The learned potential PET-MAD, relaxations and nudged elastic bands for an interstitial's hops (73 atoms, at least 16 paths, minima and saddles relaxed again with 217 atoms): 2.1 h on 16 vCPUs (AMD EPYC).", "The learned potential PET-OMat, relaxations and nudged elastic bands for an interstitial's hops (73 atoms, at least 14 paths, minima and saddles relaxed again with 217 atoms): 62 min on 16 vCPUs (Intel Xeon).", "Together these used 49 vCPU-hours."]}}